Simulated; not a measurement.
{"formula": "Pd6Al5", "space_group": "Immm", "property": "Bader charges", "method": {"name": "r²SCAN, with Bader's analysis of the density", "program": "our DFT code", "known_error": "In our tests on over 100 crystals, our DFT code's and VASP's mean charges of an element differed by 0.01 e in the median, and by about 0.3 e at most, in perchlorates, where our DFT code's match a calculation with all the electrons."}, "notes": ["Sites are numbered by element in the order of the structure's list, and are given only where an element's atoms differ by 0.05 e or more.", "A Bader charge is not an oxidation state: in a salt it's usually smaller, and in an alloy it also counts how the atoms share the space.", "Our own script averages the atoms' charges, and gives any maximum of the density on a bond between two like atoms of a non-metal or metalloid to those atoms.", "Electrons between the atoms, as in an electride, count as an atom's unless the density has a maximum there."], "values": {"mean_charges_e": {"Pd": -1.54, "Al": 1.85}, "charges_of_unlike_sites_e": {"Pd1": -1.32, "Pd2": -1.65, "Al1": 1.92, "Al2": 1.86, "Al3": 1.81}, "mean_basin_volumes_Å3": {"Pd": 21.8, "Al": 6.4}}, "structure": {"cell": {"a": 4.322, "b": 5.825, "c": 12.946}, "sites": [["Pd", "4g", 0, 0.2541, 0], ["Pd", "8l", 0, 0.2476, 0.3378], ["Al", "2b", 0, 0.5, 0.5], ["Al", "4i", 0, 0, 0.166], ["Al", "4j", 0.5, 0, 0.33]], "relaxed_in": "r²SCAN", "starting_structure": "a calculated one from the Alexandria database"}, "ground_state": {"method": "r²SCAN", "program": "our DFT code", "energy_above_hull_meV_per_atom": 75, "magnetic_order": "none"}, "run_times": {"this_property": ["Our DFT code, r²SCAN single point with Bader charges (11 atoms, 540 k-points): 31 s on 4 vCPUs (AMD EPYC)."]}}